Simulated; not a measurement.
{"formula": "ScPt3Ga3", "space_group": "R-3", "property": "relaxed structure and formation energy", "method": {"name": "r²SCAN", "program": "our DFT code", "known_error": "On alloys and other crystals with few anions or none in our tests, it missed measured formation enthalpies by 0.05 eV per atom and volumes by 1.5% on average. Its competing phases and elements may have used any of our builds. Put on one zero, their energies agreed within 0.13 meV per atom in nine of ten, but about one magnetic run in fifty ended in another state."}, "notes": ["A learned potential took the relaxation's first steps, and DFT finished it. No distortion of lower symmetry was looked for, except any that an order of spins or orbitals brings, so the crystal may be unstable against one.", "The values with spin–orbit coupling rest on a further run, with no atom moved. All the others leave it out. In our tests on six compounds, our DFT code and VASP differed by 0.01 eV per atom on average in the coupling's effect on the formation energy.", "The hull is built from a list of measured and predicted phases of these elements, in the same method. Most of those were relaxed by a learned potential and then loosely by DFT, which in a few left the potential's cell as it was.", "In our tests the cohesive energies of 22 transition metals missed by 0.4 eV per atom on average, and a compound carries its elements' errors in proportion.", "The states at the Fermi level are averaged over about 0.1 eV.", "The formation energy is relative to hcp Sc (ferromagnetic in r²SCAN, unlike the real metal; the moments lower that metal by about 40 meV per Sc atom), fcc Pt and α-Ga.", "Our list of phases has no other structure of this formula, so none was compared."], "structure": {"cell": {"a": 6.753, "c": 17.599}, "sites": [["Sc", "6c", 0, 0, 0.1607], ["Pt", "18f", 0.0104, 0.255, 0.5673], ["Ga", "18f", 0.0233, 0.4122, 0.3791]], "relaxed_in": "r²SCAN", "before_relaxation": {"source": "a calculated one from the Alexandria database", "space_group": "R-3", "cell": {"a": 6.811, "c": 17.718}, "sites": [["Sc", "6c", 0, 0, 0.1603], ["Pt", "18f", 0.0113, 0.2555, 0.5664], ["Ga", "18f", 0.0256, 0.4145, 0.3792]]}}, "values": {"formation_energy_eV_per_atom": -0.885, "energy_above_hull_meV_per_atom": 48, "cohesive_energy_eV_per_atom": 5.11, "band_gap_eV": 0.0, "states_at_fermi_level_per_eV_per_atom": 0.26, "unenhanced_sommerfeld_coefficient_mJ_per_K2_per_mol_of_atoms": 0.62, "density_g_per_cm3": 12.03, "volume_Å3_per_atom": 16.55, "magnetic_order": "none", "formation_energy_with_spin_orbit_eV_per_atom": -0.865, "band_gap_with_spin_orbit_eV": 0.0, "states_at_fermi_level_with_spin_orbit_per_eV_per_atom": 0.26, "dimensions_of_bonding": 3, "is_polar": false, "nearest_neighbours_Å": {"Pt–Ga": 2.53, "Sc–Pt": 2.75}, "neighbours": {"Sc": "6 Pt (3 at 2.75 and 3 at 2.93 Å) and 6 Ga (3 at 2.95 and 3 at 2.98 Å)", "Pt": "4 Ga at 2.53 to 2.58 Å, 2 Sc at 2.75 and 2.93 Å and 4 Pt (2 at 2.91 and 2 at 2.92 Å)", "Ga": "4 Pt at 2.53 to 2.58 Å, 3 Ga (2 at 2.72 and 1 at 3.09 Å) and 2 Sc at 2.95 and 2.98 Å"}, "shortest_distances_of_other_pairs_Å": {"Sc–Sc": 3.9}, "lowest_mixture_of_other_formulas": [{"formula": "Sc4Pt7Ga6", "space_group": "Im-3m", "share_of_atoms": 0.607, "formation_energy_eV_per_atom": -1.093, "structure_is_from": "Alexandria"}, {"formula": "PtGa", "space_group": "P6_3/mmc", "share_of_atoms": 0.286, "formation_energy_eV_per_atom": -0.708, "structure_is_from": "Alexandria"}, {"formula": "PtGa2", "space_group": "Fm-3m", "share_of_atoms": 0.107, "formation_energy_eV_per_atom": -0.63, "structure_is_from": "the Materials Project"}], "energy_above_that_mixture_meV_per_atom": 48}, "notes_on_the_results": {"notes": ["No lower state came from starting with parallel or opposed spins.", "Its electrons could fill whole bands, but these overlap the next by at least 1.17 eV."]}, "run_times": {"relaxation_and_ground_state": ["The learned potential PET-MAD, first guess at the structure, which DFT may not use (14 atoms): 13 s on 4 vCPUs (Intel Xeon).", "Our DFT code, r²SCAN single point, 3 runs (14 atoms): from 22 s (162 k-points, light settings) to 28 s (50 k-points, spin-polarised) on 4 vCPUs (Intel Xeon), summing to 73 s.", "Our DFT code, r²SCAN single point, 9 runs: from 4 s (14 atoms, 162 k-points, spin-polarised, light settings) to 1.8 min (28 atoms, 100 k-points, spin-polarised, light settings) on 16 vCPUs, summing to 4.0 min.", "Our DFT code, r²SCAN relaxation (14 atoms, 196 k-points, 5 steps): 11 s on 16 vCPUs (Intel Xeon).", "Our DFT code, r²SCAN single point with band energies (14 atoms, 6×6×6 k-mesh, bands at 172 k-points): 10 s on 16 vCPUs (AMD EPYC).", "Our DFT code, r²SCAN single point with density of states (14 atoms, 98 k-points, 784-point k-mesh for the density of states): 18 s on 16 vCPUs (Intel Xeon).", "Our DFT code, r²SCAN+SOC single point with density of states (14 atoms, 98 k-points, 784-point k-mesh for the density of states): 22 s on 16 vCPUs (AMD EPYC).", "Together these used 86 vCPU-minutes."]}}